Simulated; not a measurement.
{"formula": "Hf4MnGa3", "space_group": "Pmm2", "property": "electric field gradients and quadrupole couplings", "method": {"name": "r²SCAN", "program": "dft", "known_error": "In our tests on 74 crystals, none a known magnet or with a U, 83 quadrupole couplings lay typically 10% from the measured ones, but small ones can be far off, and in four salts with nearly degenerate d orbitals Fe's Mössbauer splittings were mostly 1.6 to 3 times too large."}, "notes": ["The gradients are for atoms at rest. Vzz is the tensor's principal value of largest size. A coupling is the size of eQVzz/h, for the isotope's tabulated quadrupole moment Q (Stone, IAEA, INDC(NDS)-0833, 2021). A site's number counts its element's sites in the structure's order.", "Spin–orbit coupling is left out, which can move the gradients at and beside Hf. In our tests it moved some heavy elements' by next to nothing, and Bi's in Bi₂Se₃ by over half.", "The gradients are those of the magnetic state, whose order, uneven filling of the orbitals or slight distortion can give a site a gradient or an asymmetry that the structure's symmetry forbids. Where it makes a site's atoms differ, the largest is given. An NQR line leaves out the hyperfine field of that order, which would split it.", "The remaining notes are on the crystal's structure and ground state.", "r²SCAN can give a metal moments that are too large, or that the real one lacks, and can choose the wrong order."], "caution": "Some of these results are doubtful; see the notes after them.", "structure": {"cell": {"a": 3.739, "b": 3.864, "c": 10.182}, "sites": [["Hf", "1a", 0, 0, 0], ["Hf", "1b", 0, 0.5, 0.2982], ["Hf", "1c", 0.5, 0, 0.5026], ["Hf", "1d", 0.5, 0.5, 0.7969], ["Mn", "1a", 0, 0, 0.7285], ["Ga", "1b", 0, 0.5, 0.5708], ["Ga", "1c", 0.5, 0, 0.2291], ["Ga", "1d", 0.5, 0.5, 0.0736]], "relaxed_in": "r²SCAN", "starting_structure": "a calculated one from the Alexandria database"}, "values": {"sites": {"Hf1": {"Vzz_1e21_V_per_m2": -8.71, "asymmetry": 0.5, "isotope": "177Hf", "quadrupole_coupling_size_MHz": 710, "highest_NQR_line_MHz": 148}, "Hf2": {"Vzz_1e21_V_per_m2": 4.22, "asymmetry": 0.82, "isotope": "177Hf", "quadrupole_coupling_size_MHz": 344, "highest_NQR_line_MHz": 68.5}, "Hf3": {"Vzz_1e21_V_per_m2": 4.83, "asymmetry": 0.69, "isotope": "177Hf", "quadrupole_coupling_size_MHz": 394, "highest_NQR_line_MHz": 80.1}, "Hf4": {"Vzz_1e21_V_per_m2": 1.95, "asymmetry": 0.22, "isotope": "177Hf", "quadrupole_coupling_size_MHz": 159, "highest_NQR_line_MHz": 33.8}, "Mn": {"Vzz_1e21_V_per_m2": -3.16, "asymmetry": 0.82, "isotope": "55Mn", "quadrupole_coupling_size_MHz": 25.2, "highest_NQR_line_MHz": 6.86}, "Ga1": {"Vzz_1e21_V_per_m2": 4.24, "asymmetry": 0.1, "Vzz_axis": "along a", "isotope": "69Ga", "quadrupole_coupling_size_MHz": 17.5, "highest_NQR_line_MHz": 8.79}, "Ga2": {"Vzz_1e21_V_per_m2": -1.92, "asymmetry": 0.59, "Vzz_axis": "along a", "isotope": "69Ga", "quadrupole_coupling_size_MHz": 7.92, "highest_NQR_line_MHz": 4.19}, "Ga3": {"Vzz_1e21_V_per_m2": 2.12, "asymmetry": 1.0, "isotope": "69Ga", "quadrupole_coupling_size_MHz": 8.78, "highest_NQR_line_MHz": 5.06}}}, "ground_state": {"method": "r²SCAN", "program": "dft", "energy_above_hull_meV_per_atom": 71, "magnetic_order": "antiferromagnetic"}, "notes_on_the_results": {"notes": ["By Löwdin's projections, Ga1's p orbital along the axis of Vzz holds 0.88 electrons, and the two across it 0.97 each on average; Ga2's p orbital along the axis of Vzz holds 0.90 electrons, and the two across it 0.83 each on average; Ga3's p orbital along the axis of Vzz holds 0.80 electrons, and the two across it 0.90 each on average. These counts move charge from anions to cations, so they compare only between sites with like neighbours, and to about 0.03 electron. In our tests an imbalance of under 0.2 electron followed the gradient poorly.", "At Hf1, Hf2, Hf3, Hf4 and Mn, a coarser mesh of k-points may change the gradient by up to a quarter, or by 0.04 × 10²¹ V/m² where it is small.", "Where the asymmetry is near 1, Vzz's sign and axis say little."]}, "run_times": {"this_property": ["r²SCAN single point with electric field gradients, 2 runs (16 atoms, spin-polarised): 93 s (308 k-points) and 2.4 min (676 k-points) on 16 vCPUs (AMD EPYC).", "r²SCAN single point (16 atoms, 308 k-points, spin-polarised): 95 s on 16 vCPUs (AMD EPYC).", "Together these used 89 vCPU-minutes."]}}